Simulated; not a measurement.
{"formula": "Cu2HgSiSe4", "space_group": "Pmn2_1", "property": "Bader charges", "method": {"name": "r²SCAN, with Bader's analysis of the density", "program": "our DFT code", "known_error": "In our tests on over 100 crystals, our DFT code's and VASP's mean charges of an element differed by 0.01 e in the median, and by about 0.3 e at most, in perchlorates, where our DFT code's match a calculation with all the electrons."}, "notes": ["A Bader charge is not an oxidation state: in a salt it's usually smaller, and in an alloy it also counts how the atoms share the space.", "Our own script averages the atoms' charges, and gives any maximum of the density on a bond between two like atoms of a non-metal or metalloid to those atoms.", "The values leave out spin–orbit coupling.", "The remaining notes are on the crystal's structure and ground state.", "The ground state's two gaps alone don't show whether spin–orbit coupling has inverted the bands.", "r²SCAN puts Cu's and Ag's filled d levels too high, so such a compound's gap is typically 0.6 to 1.1 eV too narrow, and can close."], "values": {"mean_charges_e": {"Cu": 0.43, "Hg": 0.44, "Si": 2.09, "Se": -0.85}, "mean_basin_volumes_Å3": {"Cu": 15.3, "Hg": 25.7, "Si": 9.4, "Se": 28.7}}, "structure": {"cell": {"a": 8.034, "b": 6.809, "c": 6.589}, "sites": [["Cu", "4b", 0.2519, 0.1736, 0], ["Hg", "2a", 0, 0.6493, 0.0021], ["Si", "2a", 0, 0.3213, 0.4941], ["Se", "2a", 0, 0.2885, 0.8426], ["Se", "2a", 0, 0.6492, 0.4067], ["Se", "4b", 0.2267, 0.1575, 0.3642]], "relaxed_in": "r²SCAN", "starting_structure": "a calculated one from the Materials Project"}, "ground_state": {"method": "r²SCAN", "program": "our DFT code", "energy_above_hull_meV_per_atom": 0, "magnetic_order": "none"}, "run_times": {"this_property": ["Our DFT code, r²SCAN single point with Bader charges (16 atoms, 120 k-points): 70 s on 4 vCPUs (AMD EPYC)."]}}